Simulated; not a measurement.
{"formula": "LaBO3", "space_group": "Pnma", "property": "Seebeck coefficient against doping and temperature", "of": {"carriers": "holes"}, "method": {"name": "Boltzmann equation at a constant relaxation time, on r²SCAN's bands with spin–orbit coupling", "program": "The DFT code and BoltzTraP2 26.3.1", "known_error": "In our only tests with gaps over 1 eV in r²SCAN, on three oxides and TiCoSb, whose gaps reach 2.2 eV, it fell short of all 14 measured coefficients, typically by a third. Our checks add no k-points between the lines that a note describes, so a value can occasionally be off by several times what they show, above all where many bands cross near an edge, as in a supercell."}, "notes": ["Each mass is that of one parabolic band with as many holes and the same conductivity or Seebeck coefficient.", "While one sign of carrier conducts, the coefficient depends on how the relaxation time changes with energy, and not on its length. The second set of values has scattering in proportion to the density of states, which in doped crystals missed measurements by more, nearly always falling short, and sometimes had the wrong sign.", "Doping only moves the Fermi level in the static crystal's bands, which is crude at 10²¹ per cm³. Phonon drag and polarons are left out, and whether the crystal can be so doped or so heated isn't calculated.", "The remaining notes are on the crystal's structure and ground state.", "The gap in r²SCAN is typically 20 to 30% too narrow, by our tests."], "caution": "Some of these results are doubtful; see the notes after them.", "values": {"net_doping_per_cm3": [1e+18, 1e+19, 1e+20, 1e+21], "seebeck_coefficient_microvolt_per_K": {"300 K": [718, 520, 322, 128], "600 K": [772, 573, 375, 176], "900 K": [802, 604, 405, 206]}, "seebeck_coefficient_with_scattering_by_density_of_states_microvolt_per_K": {"300 K": [695, 497, 302, 120], "600 K": [761, 563, 365, 168], "900 K": [790, 592, 393, 194]}, "seebeck_coefficient_by_axis_microvolt_per_K": {"a": {"300 K": [713, 515, 319, 135], "600 K": [776, 578, 379, 182], "900 K": [834, 636, 438, 247]}, "b": {"300 K": [717, 518, 321, 129], "600 K": [775, 577, 378, 180], "900 K": [805, 606, 408, 208]}, "c": {"300 K": [721, 523, 325, 126], "600 K": [761, 562, 363, 159], "900 K": [790, 592, 393, 194]}}, "conductivity_over_relaxation_time_1e18_per_ohm_m_s": {"300 K": [0.013, 0.13, 1.3, 12], "600 K": [0.011, 0.11, 1.1, 11], "900 K": [0.0099, 0.098, 0.98, 9.3]}, "conductivity_over_relaxation_time_by_axis_1e18_per_ohm_m_s": {"a": {"300 K": [0.00096, 0.0095, 0.094, 0.9], "600 K": [0.00085, 0.0085, 0.085, 0.81], "900 K": [0.0008, 0.008, 0.08, 0.78]}, "b": {"300 K": [0.027, 0.27, 2.7, 26], "600 K": [0.025, 0.25, 2.5, 24], "900 K": [0.022, 0.22, 2.2, 21]}, "c": {"300 K": [0.0094, 0.094, 0.94, 9.4], "600 K": [0.0082, 0.082, 0.81, 7.6], "900 K": [0.0068, 0.068, 0.67, 6.2]}}, "fermi_level_below_the_valence_band_top_eV": {"300 K": [-0.15, -0.09, -0.03, 0.05], "600 K": [-0.36, -0.24, -0.12, 0.02], "900 K": [-0.58, -0.4, -0.22, -0.02]}, "conductivity_mass_in_electron_masses": {"300 K": [2.2, 2.2, 2.3, 2.3], "600 K": [2.5, 2.5, 2.5, 2.6], "900 K": [2.9, 2.9, 2.9, 3.0]}, "seebeck_mass_in_electron_masses": {"300 K": [5.7, 5.7, 5.6, 4.9], "600 K": [4.3, 4.3, 4.3, 3.9], "900 K": [3.6, 3.6, 3.6, 3.4]}, "highest_power_factor_over_relaxation_time_1e10_W_per_m_K2_s": {"300 K": 21, "600 K": 33, "900 K": 40}, "doping_at_that_power_factor_per_cm3": {"300 K": 6e+20, "600 K": 9e+20, "900 K": 1e+21}, "seebeck_coefficient_at_that_power_factor_microvolt_per_K": {"300 K": 169, "600 K": 182, "900 K": 206}, "gap_of_these_bands_eV": 5.25}, "structure": {"cell": {"a": 5.864, "b": 5.116, "c": 8.266}, "sites": [["La", "4c", 0.2436, 0.25, 0.0845], ["B", "4c", 0.0825, 0.25, 0.7395], ["O", "4c", 0.0958, 0.25, 0.5742], ["O", "8d", 0.0869, 0.0183, 0.8236]], "relaxed_in": "r²SCAN", "starting_structure": "a measured one from the Crystallography Open Database"}, "ground_state": {"method": "r²SCAN", "program": "dft", "energy_above_hull_meV_per_atom": 0, "magnetic_order": "none"}, "notes_on_the_results": {"notes": ["The bands have a gap of 5.25 eV, against a gap of 5.25 eV without spin–orbit coupling. r²SCAN puts empty f bands too low and filled ones too high, so these results would be unreliable if the narrow f bands of La lay near a band edge, which this calculation doesn't tell.", "Within 0.3 eV of their top, the valence bands have maxima at the zone-boundary point k = (0.5, 0, 0) (one valley, shared by 2 bands), at the zone-boundary point k = (0, 0, 0.5) (one valley, 0.07 eV lower) and at a point near k = (0.03, 0, 0.23) (2 valleys, 0.26 eV lower). Here k is in the reciprocal axes of the conventional cell. Valleys with a barrier of under 15 meV between them count as one. Where two bands cross, the interpolation can make the crossing look like a valley.", "The sums count the calculated bands' states within 1.2 eV of the band edges, with BoltzTraP2's limit on the Fermi function's argument (fd._FD_XMAX) set to 60. For the second set, our script finds the mean squared velocity at each energy in bins of 0.005 meV, on up to eight randomly shifted k-meshes.", "BoltzTraP2 interpolated the bands from 280 k-points that symmetry leaves distinct, and misses further points near the edges by about 1 meV. The crystal's lattice planes lie up to 8.3 Å apart, so each k-point near a band edge was put on a line of 12 across the zone, at right angles to those planes. As a check, the sums were repeated with lines of half as many, and with a Fourier series that is smoother from one line to the next, each time with other random shifts. That changes the given tables of Seebeck coefficients and conductivities by 2% or less, with a coefficient's size taken as at least 86 μV/K and at most 500.", "The values without an axis are for grains of all orientations side by side. It can conduct under 5% as well along a as it does at best, so the coefficient there is of little use.", "The highest power factor is sought among the dopings of 10¹⁷ to 10²¹ per cm³ that give the coefficient the carriers' own sign, and leave the Fermi level within 0.5 eV of the gap. At 900 K it is still rising at one of those limits."]}, "run_times": {"this_property": ["r²SCAN+SOC single point with band energies, 3 runs (20 atoms, 36 k-points): from 19 s (bands at 42 k-points) to 2.0 min (bands at 180 k-points) on 16 vCPUs, summing to 2.9 min.", "BoltzTraP2, band interpolation and Boltzmann transport, 3 runs (20 atoms, 34 bands): from 38 s (280 irreducible k-points) to 48 s (150 irreducible k-points) on 4 vCPUs (AMD EPYC), summing to 2.2 min.", "BoltzTraP2, band interpolation and search for valleys (20 atoms, 34 bands, 106 irreducible k-points): 2 s on 4 vCPUs (Intel Xeon).", "Together these used 55 vCPU-minutes."]}}